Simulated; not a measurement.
{"formula": "Rb(HF)(H2PO4)", "space_group": "Pna2_1", "property": "second-order optical susceptibility", "method": {"name": "r²SCAN perturbation theory to third order, for the electrons at low frequency with the ions held", "program": "The DFT code, with our own scripts for the figures over directions", "known_error": "In our tests on 17 crystals with gaps over 1.5 eV in r²SCAN, a main entry was typically 15% from the one measured with infrared light and at worst 3 times it, in NaNO₂, and small entries were far rougher."}, "notes": ["The response has local fields but no excitons, and keeps r²SCAN's own gap, which is about 6.5 eV on its k-mesh, though a mesh can miss the band edges.", "d is half of χ⁽²⁾, in Voigt's notation with x, y and z along a, b and c. Symmetry, and Kleinman's at low frequency, gives the entries that aren't listed, and all change sign in the inverted crystal.", "A powder's d is Kurtz and Perry's root mean square over orientations, which ignores phase matching. The largest d is a size, without its sign.", "Miller's ratio is the powder's d over the cube of the mean linear susceptibility.", "The groups that contain hydrogen are held in one orientation here. In a real crystal such groups often turn or are disordered, which can average their share of the effect away.", "The remaining notes are on the crystal's structure and ground state.", "The gap in r²SCAN is typically 20 to 30% too narrow, by our tests."], "values": {"powder_d_pm_per_V": 0.05, "largest_d_with_pump_and_harmonic_polarised_alike_pm_per_V": 0.07, "light_polarised_for_that_d": "at θ = 59° from z and φ = 0° from x", "d_pm_per_V": {"d31": 0.07, "d33": -0.05, "d32": -0.03}, "refractive_indices_for_light_polarised": {"along a": 1.473, "along b": 1.485, "along c": 1.445}, "miller_ratio_pm_per_V": 0.03}, "structure": {"cell": {"a": 9.032, "b": 4.628, "c": 11.954}, "sites": [["Rb", "4a", 0.1544, 0.1307, 0], ["H", "4a", 0.1025, 0.8644, 0.2923], ["H", "4a", 0.1027, 0.2493, 0.595], ["H", "4a", 0.214, 0.6801, 0.7909], ["P", "4a", 0.0222, 0.4221, 0.2552], ["O", "4a", 0.0249, 0.4695, 0.6421], ["O", "4a", 0.0988, 0.6645, 0.3273], ["O", "4a", 0.1135, 0.673, 0.8292], ["O", "4a", 0.1287, 0.1684, 0.2474], ["F", "4a", 0.1579, 0.0996, 0.5492]], "relaxed_in": "r²SCAN", "starting_structure": "a measured one from the Crystallography Open Database"}, "ground_state": {"method": "r²SCAN", "program": "dft", "energy_above_hull_meV_per_atom": 0, "magnetic_order": "none"}, "run_times": {"this_property": ["r²SCAN DFPT Raman tensors and χ⁽²⁾ with their ground state (40 atoms, 16 k-points, 30-point k-mesh for the density and further k-points of its own for the field's response): 69 s on 16 vCPUs (AMD EPYC)."]}}